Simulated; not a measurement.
{"title": "Br₂ breaking the Si–Si back bond of (*Si)₂(*SiH)SiH, on Si(100)-(2×1), with one H on each dimer atom", "sort": "cleavage of a back bond", "process": "chemical etching, by neutral molecules or atoms in a vacuum, with no ions, light or solvent", "equation": "(*Si)₂(*SiH)SiH + Br₂(g) → (*Si)(*SiH)SiHBr + *SiBr", "notation": "A star marks an atom that is bound to the rest of the solid, a dot a dangling bond, and (g) one molecule or atom in the gas.", "surface": "Si(100)-(2×1), with one H on each dimer atom.", "molecules": ["Br₂, bromine"], "series": [{"series": "A molecule breaks one of a surface atom's bonds (the proton's relay: none; the surface: Si(100)-(2×1), with one H on each dimer atom; the site: 1; the bond: to *Si (a back bond); the atom's end groups: H; the atom's bonds to the solid: 3)", "what_changes": "the etchant", "here": "Br₂"}, {"series": "A molecule breaks one of a surface atom's bonds (the etchant: Br₂; the proton's relay: none; the surface: Si(100)-(2×1), with one H on each dimer atom; the site: 1; the atom's end groups: H; the atom's bonds to the solid: 3; the kind of bond: one to the solid)", "what_changes": "the bond", "here": "to *Si (a back bond)"}, {"series": "A molecule breaks one of a surface atom's bonds (the etchant: Br₂; the proton's relay: none; the surface: Si(100)-(2×1), with one H on each dimer atom; the site: 1; the bond: to *Si (a back bond); the atom's bonds to the solid: 3)", "what_changes": "the atom's end groups", "here": "H"}, {"series": "A molecule breaks one of a surface atom's bonds (the etchant: Br₂; the proton's relay: none; the atom's end groups: H; the atom's bonds to the solid: 3; the kind of bond: one to the solid)", "what_changes": "the surface and its site, and where an atom has unlike bonds the one that breaks", "here": "Si(100)-(2×1), with one H on each dimer atom; site 1; (*Si)₂(*SiH)SiH; bond to *Si (a back bond)"}], "method": {"slab": "The slab was cut from the bulk crystal, with 7 atomic layers and an H-capped back. The lowest 2 layers and their H are held. For this record DFT relaxed all but the 32 held atoms of the slab's 80 (Si₅₆H₂₄), in a periodic cell of 10.87 by 10.87 Å at 90° (1.18 nm²) that is 27.5 Å high.", "dft": "Plane-wave PAW DFT, with a cutoff of 510 eV (around which the plane waves fade out), a 2×2 mesh of k-points shifted from Γ by 0.5 and 0.5 of a step, Gaussian smearing of 0.01 eV and a dipole correction. Each gas is one molecule in a box, at the same cutoff. Structures were converged on r²SCAN+rVV10's own forces, to 0.03 eV/Å unless a doubt says otherwise, by our optimiser, in which a learned potential only chooses the next point. Each energy is then a single point with a search for lower electronic states, magnetic ones included. The values in HSE06-D3(BJ), rev-vdW-DF2, RPBE and ωB97M-V are such single points on r²SCAN+rVV10's structures, and not those methods' own minima or saddles. RPBE has no dispersion term, so can put a state that dispersion binds, as it does a large adsorbed molecule, far too high.", "search": "Paths were searched with the potential PET-MAD (PET-MAD-S 1.6, learned from r²SCAN without spin), with D3(BJ) added. From 2 choices of reacting atoms it relaxed 99 poses with the bonds half made, tried to climb from 6 of them to saddles, and drove the bonds from 10 other starts, and found 11 paths, repeats included. 3 of the lowest paths were then tried in DFT. A path, or another reaction altogether, may exist. Beside those counts, a second search from 26 new starts, with another learned potential, offered DFT no further path. Paths that begin after some other reaction were refused. Products with no other broken bond were also sought from every side of the bond. A further try sought open lines along which to lead the etchant to the bond, but none looked promising in PET-MAD, so DFT followed none.", "zero_point_terms": "They are harmonic, from the vibrations of 12 atoms at and around the reacting bonds, with all the others held.", "warnings": "The optimiser's points go through the program's interface for dynamics, which can warn of a trajectory's energy whenever the search jumps to an unrelated structure. A real change of electronic state at a given structure shows against its single point, and is then listed as a doubt."}, "known_errors": ["Where 17 saddles from the same search were set against experiments, mostly for small molecules on silicon and metals, r²SCAN+rVV10's energy from the gas was off by 0.38 eV on average (70% of their mean size), and too low in 16. Against seven measured activation energies of eliminations from silanes, halodisilanes and germanes in the gas, r²SCAN+rVV10 with zero-point terms was off by 0.18 eV on average (8%), and missed our mark on the changes between like reactions (0.28 eV off, or about 100% of their mean size). On those molecules ωB97M-V (7%) and CCSD(T) (5%) met our marks. The highest step of one atom's removal didn't predict the measured activation energies of eight whole etches of Si and SiO₂, and missed our mark. Three of those, all by halogens or their atoms, had a stage for which no path to a stable product was found, and the other five were off by 0.8 eV on average (about 80%).", "In a random 44 steps with a whole barrier, a harder search from another seed moved that by a mean 0.04 eV (3%), and lowered no highest saddle by over 0.05 eV, but in two it found only a barrier 0.3 or 0.5 eV (5 or 48%) higher. Of eight with a partial or stray path, it lowered one by 1.05 eV (75% of those barriers' mean). Of 11 with no barrier, it gave a saddle in one. ", "Energies are electronic ones, extrapolated to no smearing, with no zero-point, thermal or entropy terms and no spin–orbit coupling. They hold for this slab and coverage, and the slab's size wasn't varied for this case."], "doubts": ["In this step both of the molecule's halves form new bonds. A step in which one atom is taken and the rest escapes as a radical wasn't searched, and may be easier.", "This is the flat monohydride, whereas a wafer that was last cleaned in HF is rougher and richer in H."], "reacting_bonds": {"mechanism_searched": "The reacting Si atom gains Br, and the Si atom from which it parts gains Br.", "where_the_product's_search_began": "directly", "bonds_to_form": ["Si49–Br81", "Si48–Br82"], "bonds_to_break": ["Br81–Br82", "Si49–Si48"]}, "outcome": "No path for this step was found, so the barrier is unknown. The search ended thus: “The path has a hump, at which no saddle was found.” The product is the lowest that a separate search with the potential found, relaxed by DFT. That was the first search's, and a lower one was then found.", "values": [{"quantity": "barrier", "definition": "No path was found.", "eV": null}, {"quantity": "adsorption energy", "definition": "The energy of the adsorbed complex less that of the reactants apart. It's negative where the gas binds, before it reacts. Only places near the reacting sites were searched.", "eV": {"r²SCAN+rVV10": -0.36, "HSE06-D3(BJ)": -0.43, "rev-vdW-DF2": -0.39, "RPBE": 0.08, "ωB97M-V": -0.21}, "agreement": "The slab's 4 methods with dispersion agree on the sign, and span 0.22 eV, or 61% of r²SCAN+rVV10's value. RPBE, without dispersion, has the opposite sign to r²SCAN+rVV10.", "zero_point_term_to_add_eV": {"r²SCAN+rVV10": 0.0}}, {"quantity": "reaction energy", "definition": "The energy of the surface after the step less that of the reactants apart. It's negative where the step releases energy.", "eV": {"r²SCAN+rVV10": -1.18, "HSE06-D3(BJ)": -1.27, "rev-vdW-DF2": -1.05, "RPBE": -0.23, "ωB97M-V": -1.29}, "agreement": "The slab's 4 methods with dispersion agree on the sign, and span 0.24 eV, or 20% of r²SCAN+rVV10's value. RPBE, without dispersion, has the same sign as r²SCAN+rVV10.", "zero_point_term_to_add_eV": {"r²SCAN+rVV10": 0.03}}, {"quantity": "reaction energy to the lowest product found", "definition": "The same equation's energy, to the lowest product of a separate search over sites and conformers, which a learned potential proposed and DFT relaxed. No path to that product was calculated. This case's series take this value. Its route or site: directly. In it Si48 is bonded to Si33, Si56, Br82 and Si36; Si49 is bonded to H73, Br81, Si52 and Si41; Br81 is bonded to Si49; Br82 is bonded to Si48.", "eV": {"r²SCAN+rVV10": -1.31, "HSE06-D3(BJ)": -1.42, "rev-vdW-DF2": -1.21, "RPBE": -0.31, "ωB97M-V": -1.44}, "agreement": "The slab's 4 methods with dispersion agree on the sign, and span 0.23 eV, or 18% of r²SCAN+rVV10's value. RPBE, without dispersion, has the same sign as r²SCAN+rVV10."}], "states": {"about": "All of these are r²SCAN+rVV10's, unless a key names another method. An atom's number is its place in the cell, and a bonded neighbour is any atom within about 1.3 times the sum of the covalent radii, which at a saddle can be a mere contact. Energies count from the surface before the step, with any arriving gas far away. Stiff vibrations are the harmonic ones above 1300 cm⁻¹, of the atoms around the reacting bonds alone. Bader's charges are left out where their basins were doubtful, and on a slab with covalent bonds between like atoms, where their signs can mislead. Löwdin's are on another scale, and are too positive by the electrons that their orbitals miss, as their mean shows. A slab's gap and edges are those of the whole thin slab at its k-points, surface states and underside included, so they aren't the material's own. Those points omit Γ, so they can overstate even the slab's gap, and serve only to compare states. Where a molecule has no bound empty level, its LUMO is a state of its box. The dipole is the whole cell's, and is positive where its positive end is on top.", "in_order": [{"state": "the surface before the step", "is": "a minimum", "lengths_Å": {"Si49–Si48": 2.36}, "stiff_vibrations_per_cm": [2154, 2157, 2162], "bonded_neighbours_Å": {"Si48": "Si36 2.35, Si56 2.36, Si49 2.36, Si33 2.38", "Si49": "H73 1.49, Si41 2.36, Si48 2.36, Si52 2.41"}, "loewdin_charges_e": {"Si48": 0.02, "Si49": 0.15, "mean of all atoms": 0.04}, "gap_eV": {"r²SCAN+rVV10": 1.69, "HSE06-D3(BJ)": 2.12}, "band_edges_from_the_vacuum_eV": {"r²SCAN+rVV10": {"highest_filled": -5.24, "lowest_empty": -3.56}, "HSE06-D3(BJ)": {"highest_filled": -5.49, "lowest_empty": -3.37}}, "dipole_e_Å": 0.04}, {"state": "the arriving gas", "is": "a molecule of Br₂", "lengths_Å": {"Br81–Br82": 2.29}, "bonded_neighbours_Å": {"Br81": "Br82 2.29", "Br82": "Br81 2.29"}, "loewdin_charges_e": {"Br81": 0.03, "Br82": 0.03, "mean of all atoms": 0.03}, "homo_lumo_gap_eV": {"r²SCAN+rVV10": 2.65, "HSE06-D3(BJ)": 3.71}}, {"state": "the adsorbed complex", "is": "a minimum off the path, the lowest that was found with the gas whole, which may lie at another site", "energy_eV": -0.36, "lengths_Å": {"Br81–Br82": 2.35, "Br82–H73": 2.1, "Br82–Si49": 3.31}, "stiff_vibrations_per_cm": [1910, 2165, 2173], "bonded_neighbours_Å": {"Si49": "H73 1.53, Si48 2.35, Si41 2.35, Si52 2.41", "H73": "Si49 1.53", "Br81": "Br82 2.35", "Br82": "Br81 2.35"}, "loewdin_charges_e": {"Si49": 0.18, "H73": -0.05, "Br81": -0.07, "Br82": 0.03, "mean of all atoms": 0.04}, "gap_eV": {"r²SCAN+rVV10": 1.23, "HSE06-D3(BJ)": 1.8}, "dipole_e_Å": -0.19}, {"state": "the surface after the step", "is": "a minimum", "energy_eV": -1.18, "lengths_Å": {"Si49–Br81": 2.25, "Si48–Br82": 2.29, "Br81–Br82": 3.34, "Si49–Si48": 4.07}, "stiff_vibrations_per_cm": [2129, 2154, 2178], "bonded_neighbours_Å": {"Si48": "Br82 2.29, Si33 2.34, Si56 2.34, Si36 2.39", "Si49": "H73 1.49, Br81 2.25, Si52 2.35, Si41 2.46", "Br81": "Si49 2.25", "Br82": "Si48 2.29"}, "loewdin_charges_e": {"Si48": 0.24, "Si49": 0.39, "Br81": -0.19, "Br82": -0.15, "mean of all atoms": 0.04}, "gap_eV": {"r²SCAN+rVV10": 1.77, "HSE06-D3(BJ)": 2.22}, "band_edges_from_the_vacuum_eV": {"r²SCAN+rVV10": {"highest_filled": -5.62, "lowest_empty": -3.84}, "HSE06-D3(BJ)": {"highest_filled": -5.88, "lowest_empty": -3.66}}, "dipole_e_Å": -0.21}]}, "structures": {"about": "Positions in Å of the reacting groups and the atoms that hold them, with the vacuum along +z. The minima and saddles are r²SCAN+rVV10's. The slab is periodic in its plane, so two bonded atoms may be printed a cell apart.", "the surface before the step": "Si33 0.00 5.43 12.48; Si36 2.72 2.72 12.23; Si41 4.15 6.72 13.73; Si48 1.43 4.00 13.73; Si49 3.23 4.93 14.94; Si52 4.93 3.22 14.94; Si56 0.51 2.21 14.94; H73 2.85 5.30 16.34", "the surface after the step": "Si33 -0.12 5.42 12.31; Si36 2.76 2.84 12.35; Si41 4.27 6.64 13.93; Si48 1.12 3.98 13.66; Si49 4.42 5.05 15.80; Si52 5.26 2.98 15.04; Si56 0.44 2.13 14.93; H73 5.75 5.50 16.32; Br81 3.43 5.01 17.82; Br82 1.30 5.57 15.31"}, "run_times": ["search for the step's paths with the learned potential PET-MAD and D3(BJ), 2 runs (82 atoms): 834 to 1,552 s each on 16 vCPUs (AMD EPYC).", "starts for a second search with the learned potential PET-MAD and D3(BJ), 2 runs (82 atoms): 200 to 275 s each on 8 vCPUs (AMD EPYC).", "searches for saddles and their ends with a learned potential, and not DFT, 2 runs (82 atoms): 35 to 113 s each on one shared H100.", "r²SCAN+rVV10 relaxation, with the learned potential PET-MAD choosing the steps, 10 runs (80 to 82 atoms): 22 to 177 s each on 16 vCPUs (AMD EPYC, Intel Xeon).", "r²SCAN+rVV10 single point, with a search for lower electronic states, 13 runs (80 to 82 atoms): 44 to 129 s each on 16 vCPUs (AMD EPYC, Intel Xeon).", "r²SCAN+rVV10 relaxation of a molecule in the DFT code, with the learned potential PET-MAD choosing the steps (2 atoms): 9 s on 8 vCPUs (AMD EPYC).", "r²SCAN+rVV10 single point of a molecule in the DFT code, with a search for lower electronic states (2 atoms): 12 s on 8 vCPUs (AMD EPYC).", "r²SCAN+rVV10 search for saddles and their ends in the DFT code, with the learned potential PET-MAD choosing the steps, 2 runs (82 atoms): 1,858 to 4,771 s each on 16 vCPUs (AMD EPYC, Intel Xeon).", "search for the lowest product with the learned potential PET-MAD and D3(BJ) (82 atoms): 132 s on 16 vCPUs (AMD EPYC).", "rev-vdW-DF2 single point of a molecule in the DFT code, with a search for lower electronic states (2 atoms): 9 s on 8 vCPUs (AMD EPYC).", "RPBE single point of a molecule in the DFT code, with a search for lower electronic states (2 atoms): 5 s on 8 vCPUs (AMD EPYC).", "HSE06-D3(BJ) single point of a molecule in the DFT code, with a search for lower electronic states (2 atoms): 8 s on 8 vCPUs (AMD EPYC).", "ωB97M-V single point of a molecule in the DFT code, with a search for lower electronic states (2 atoms): 19 s on 8 vCPUs (AMD EPYC).", "rev-vdW-DF2 single point, with a search for lower electronic states, 4 runs (80 to 82 atoms): 30 to 59 s each on 16 vCPUs (AMD EPYC).", "RPBE single point, with a search for lower electronic states, 4 runs (80 to 82 atoms): 33 to 63 s each on 16 vCPUs (AMD EPYC, Intel Xeon).", "HSE06-D3(BJ) single point, with a search for lower electronic states, 3 runs (80 to 82 atoms): 13 to 14 s each on one H200.", "ωB97M-V single point, with a search for lower electronic states, 3 runs (80 to 82 atoms): 29 to 32 s each on one H200.", "r²SCAN+rVV10 force constants by finite differences in the DFT code, 7 runs (80 to 82 atoms): 174 to 740 s each on 16 vCPUs (AMD EPYC, Intel Xeon).", "r²SCAN+rVV10 force constants by finite differences in the DFT code (2 atoms): 21 s on 8 vCPUs (AMD EPYC).", "single points on a second search's paths with the learned potential PET-MAD and D3(BJ) (82 atoms): 21 s on 4 vCPUs (Intel Xeon).", "rev-vdW-DF2 single points on 3 structures in the DFT code, with a search for lower electronic states (82 atoms): 98 s on 16 vCPUs (AMD EPYC).", "RPBE single points on 3 structures in the DFT code, with a search for lower electronic states (82 atoms): 97 s on 16 vCPUs (AMD EPYC).", "HSE06-D3(BJ) single points on 3 structures in the DFT code, with a search for lower electronic states (82 atoms): 36 s on one H200.", "ωB97M-V single points on 3 structures in the DFT code, with a search for lower electronic states (82 atoms): 89 s on one H200.", "search for open lines to the bond with the learned potential PET-MAD and D3(BJ) (82 atoms): 364 s on 16 vCPUs (AMD EPYC).", "search for an intact product with the learned potential PET-MAD and D3(BJ) (82 atoms): 285 s on 16 vCPUs (Intel Xeon).", "HSE06-D3(BJ) single point, with a search for lower electronic states (82 atoms): 717 s on 16 vCPUs (Intel Xeon).", "ωB97M-V single point, with a search for lower electronic states (82 atoms): 1,858 s on 16 vCPUs (Intel Xeon)."]}